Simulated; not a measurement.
{"formula": "Y4AuGa12", "space_group": "Im-3m", "property": "Bader charges", "method": {"name": "r²SCAN, with Bader's analysis of the density", "program": "our DFT code", "known_error": "In our tests on over 100 crystals, our DFT code's and VASP's mean charges of an element differed by 0.01 e in the median, and by about 0.3 e at most, in perchlorates, where our DFT code's match a calculation with all the electrons."}, "notes": ["Sites are numbered by element in the order of the structure's list, and are given only where an element's atoms differ by 0.05 e or more.", "A Bader charge is not an oxidation state: in a salt it's usually smaller, and in an alloy it also counts how the atoms share the space.", "Our own script averages the atoms' charges, and gives any maximum of the density on a bond between two like atoms of a non-metal or metalloid to those atoms.", "Electrons between the atoms, as in an electride, count as an atom's unless the density has a maximum there.", "The values leave out spin–orbit coupling."], "structure": {"cell": {"a": 8.626}, "sites": [["Y", "8c", 0.25, 0.25, 0.25], ["Au", "2a", 0, 0, 0], ["Ga", "12d", 0.25, 0, 0.5], ["Ga", "12e", 0.3056, 0, 0]], "relaxed_in": "r²SCAN", "starting_structure": "a calculated one from the Alexandria database"}, "values": {"mean_charges_e": {"Y": 1.56, "Au": -1.08, "Ga": -0.43}, "charges_of_unlike_sites_e": {"Ga1": -0.49, "Ga2": -0.38}, "mean_basin_volumes_Å3": {"Y": 15.8, "Au": 24.9, "Ga": 19.4}}, "ground_state": {"method": "r²SCAN", "program": "our DFT code", "energy_above_hull_meV_per_atom": 10, "magnetic_order": "none"}, "run_times": {"this_property": ["Our DFT code, r²SCAN single point with Bader charges (17 atoms, 7×7×7 k-mesh): 28 s on 4 vCPUs (AMD EPYC)."]}}